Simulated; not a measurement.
{"film": "amorphous In–Ga–Zn oxide (In:Ga:Zn = 1:4:1)", "defect": "an added water molecule", "series": "Water molecules in amorphous In–Ga–Zn oxide (In:Ga:Zn = 1:4:1), from site to site", "method": "Plane-wave PAW DFT in our DFT code, at the one k-point (¼, ¼, ¼) and at the film's own fixed lattice. r²SCAN found the structures, with the middle of a smooth cutoff at 330 eV in the searches and then at 540 eV. HSE06, DD-PBE0 and HISS are single points at those structures, at 510 eV. DD-PBE0 has 1/ε∞ = 0.294 of exact exchange, by the film's calculated ε∞, and HISS is a double range-separated hybrid. An even number of electrons was relaxed without spin, and then tested for a lower magnetic state in r²SCAN, but not in the hybrids. \"HSE06, relaxed\" is no single point, but has each structure converged again in HSE06. At each charge DFT relaxed starting structures about the site. Where a first round of those gave a form of the wanted sort, with an even number of electrons, a learned potential proposed more. The lowest form of that sort was taken, which needn't be the lowest in the cell. Where hops were searched, it then settled, step by step, into any lower minimum that it reaches with its charge kept, either over less than 0.2 eV or, if that minimum is no hop away, by a way no higher than its lowest hop. The film wasn't annealed about it. Only the neutral molecule was searched, whole or split into two hydroxyls. For those, each H in turn was also tried on every O within 6 Å of the chosen one, so they needn't be neighbours. The first starts lay within about 3.5 Å of the chosen O, and were followed wherever they relaxed to. No dispersion correction was added, which would lower a molecule's energy in the film. Its turning and rattling are treated as harmonic vibrations, which is crude in a wide void. A formation energy counts from the free molecule at rest. The edges are from a 2×2×2 mesh through Γ. Electrons that spread over more than a quarter of the atoms are the band's, and give no value. Atoms' charges and spins, lengths and harmonic wavenumbers are r²SCAN's, the last with all but the defect's own atoms held. A free energy adds the ideal gases, those atoms' modes and an O₂'s spin states, less the chosen O's three modes for each O of the film that those atoms include or replace, and no other change in the film's vibrations or edges. To see whether the glass itself had relaxed, each of r²SCAN's forms was undone and relaxed, which can miss a gain. A form one hop away wasn't, and may include one. It's the end of a hop that was recorded, and others may end lower. In, Ga and Zn count as bonded to O, F or N within 2.65, 2.35 and 2.5 Å, and to Cl within 0.35 more. Two anions are bonded within 2.1 Å, or 2.3 with Cl. A metal's count of O leaves out an added O₂. Its bond to O is broken or made if it passes that length by 0.15 Å on both sides. Coordinates are in Å from the middle of the defect's anions, or from the O that has most of a lone hole, as are a form's distances to the chosen site and to other forms. The film's change leaves out any atom that is added or taken out, with its bonds.", "film's_making": "The film is modelled by 8 cubic, periodic and stoichiometric cells of 174 atoms, with no surface and no hydrogen of their own. A learned potential cooled each from a melt, at 10 K/ps from 1,900 to 700 K, at no pressure. r²SCAN relaxed the cells to zero pressure, though a cube keeps a shear stress of about 1 GPa, and aged them: it put a vacancy (neutral, and +2) or a proton at each O, or a hydride beside each metal atom, relaxed, undid that and relaxed again, and kept any form that was over 0.04 eV lower with no O–O or metal–metal bond. A wider search can still find lower ones. A sputtered or ALD film isn't made so, and its structure may differ.", "known_errors": "At 30 sites of ten such defects in three compositions, r²SCAN's search was repeated with up to twice the starts and other random shakes. Of their 55 forms, 51 kept their energy within 0.05 eV. The other four differed by 0.3 to 0.5 eV (20 to 35% of r²SCAN's mean gap), two each way, so a search can miss a lower form. In cells four times as large, relaxed again in r²SCAN at the lower cutoff and with no new search, 55 formation energies moved by 0.13 eV, and 39 levels by 0.12 (root mean squares; both about 9% of that gap). Those of charged added O, of two holes and of two trapped electrons moved by up to 0.5. At the same structures, 16 r²SCAN levels differed in VASP by 0.04 eV, and 47 formation energies by 0.08 (root mean squares; 3 and 6% of that gap).", "lab_check": "No energy or level of this defect in an amorphous film was compared with a measurement, so those and their trends with composition are unchecked. In crystals, the enthalpies of making Zn(OH)₂, GaOOH and In(OH)₃ from their metals' oxides and water vapour were compared with measured ones, at 298 K and with r²SCAN's harmonic modes. HSE06's were 20% off (0.14 eV for each H₂O; a root mean square), within our bar of 0.2 eV, DD-PBE0's 19%, HISS's 18% and r²SCAN's 6%. HSE06's changes between metals were off by 97% of the measured changes (0.2 eV), which misses our bar of 50%, mostly as it binds GaOOH's water too weakly. The other hybrids' were about as far off, and r²SCAN's by 25%.", "cell": {"atoms": "In12 Ga48 Zn12 O102", "side_Å": 13.08, "film's_density_g/cm³": 5.53}, "site": "cell 6, site 122, an O that was chosen beside its cell's widest void", "cell's_gap_eV": {"r²SCAN": 1.68, "HSE06": 2.82, "DD-PBE0": 3.96, "HISS": 3.75, "HSE06, relaxed": 2.9}, "charges": [{"charge": "0", "starting_structures": "186", "it_is": "two hydroxyls", "its_anions": [{"atom": "O", "its_metals_(and_how_many_O_each_has)": "Ga at 1.97 Å (6 O), In at 2.19 Å (6 O)", "Bader_charge_e": -1.32}, {"atom": "O", "its_metals_(and_how_many_O_each_has)": "Ga at 1.97 Å (5 O), Ga at 2.04 Å (5 O), Zn at 2.44 Å (6 O)", "Bader_charge_e": -1.27}], "hydrogen": [{"nearest_O_Å": 0.967, "next_O_Å": 2.25, "between_those_O_Å": 3.01, "nearest_O's_metals": "Ga at 1.97 Å (5 O), Ga at 2.04 Å (5 O), Zn at 2.44 Å (6 O)", "other_H_Å": 5.806, "Bader_charge_e": 0.6}, {"nearest_O_Å": 0.982, "next_O_Å": 1.74, "between_those_O_Å": 2.64, "nearest_O's_metals": "Ga at 1.97 Å (6 O), In at 2.19 Å (6 O)", "other_H_Å": 5.806, "Bader_charge_e": 0.63}], "from_the_chosen_site_Å": 3.1, "film's_change": {"furthest_move": "Ga by 1.25 Å", "move_over_0.5_Å": "2 Ga and 2 O", "bonds_broken": "2 Ga–O", "bonds_made": "1 Zn–O"}, "atoms_within_3.5_Å_xyz": "O -0.97 0.75 -0.10; Ga -0.42 -0.43 -1.42; O 0.56 -2.04 -1.22; In 0.05 2.18 1.18; O 0.84 0.63 -2.34; O 0.20 0.47 2.52; O 2.08 1.39 0.95; O -2.08 -1.39 -0.95; Ga -1.06 -0.89 2.42; Ga -2.78 0.22 0.10; Ga 0.84 -2.66 0.48; H -1.89 -2.13 -0.36; O -0.70 -2.39 1.53; O 2.11 -1.71 1.39; H 2.74 1.32 0.23; Ga 2.24 0.02 2.37; O -2.78 -0.46 1.84", "its_own_atoms'_wavenumbers_cm⁻¹": [3719, 3377, 1016, 854, 713, 643, 454, 441, 401, 394, 257, 194], "formation_energy_eV": {"r²SCAN": -0.87, "HSE06": -0.51, "DD-PBE0": -0.54, "HISS": -0.57, "HSE06, relaxed": -0.53}, "to_add_for_a_free_energy_eV": {"against": "0.01 bar of H₂O", "100 °C": 0.82}, "lowest_form_of_the_other_sort": {"it_is": "a whole molecule", "its_anions": [{"atom": "O", "its_metals_(and_how_many_O_each_has)": "Ga at 2.13 Å (5 O)", "Bader_charge_e": -1.27}], "hydrogen": [{"nearest_O_Å": 0.98, "next_O_Å": 1.8, "between_those_O_Å": 2.71, "nearest_O's_metals": "Ga at 2.13 Å (5 O)", "other_H_Å": 1.618, "Bader_charge_e": 0.63}, {"nearest_O_Å": 0.983, "next_O_Å": 1.72, "between_those_O_Å": 2.67, "nearest_O's_metals": "Ga at 2.13 Å (5 O)", "other_H_Å": 1.618, "Bader_charge_e": 0.64}], "from_the_chosen_site_Å": 2.7, "film's_change": {"furthest_move": "Ga by 0.22 Å"}, "atoms_within_3.5_Å_xyz": "O 0.00 0.00 0.00; H 0.29 -0.22 -0.91; H 0.59 -0.41 0.67; Ga -0.45 2.01 0.51; O -1.96 1.62 -0.59; O 1.58 -0.59 2.06; O 0.02 -0.34 -2.69; O -0.52 1.38 2.30; O 1.29 2.55 0.34; O -2.54 -0.62 1.28; Zn -1.45 0.97 -2.39; O 2.95 -0.01 -0.52; Ga -3.26 0.32 -0.20; Ga 1.14 0.88 2.97; O -1.10 -2.68 -1.60; Ga 2.89 1.84 -0.26; O 0.25 2.24 -2.62; Ga 3.16 -0.95 1.04; Ga -2.10 0.51 2.72", "its_own_atoms'_wavenumbers_cm⁻¹": [3418, 3334, 1599, 892, 701, 615, 332, 274, 207], "formation_energy_eV": {"r²SCAN": -0.59, "HSE06": -0.28, "DD-PBE0": -0.3, "HISS": -0.33, "HSE06, relaxed": -0.28}, "to_add_for_a_free_energy_eV": {"against": "0.01 bar of H₂O", "100 °C": 0.85}}}], "two_hydroxyls_over_the_whole_molecule_eV": {"r²SCAN": -0.28, "HSE06": -0.23, "DD-PBE0": -0.24, "HISS": -0.24, "HSE06, relaxed": -0.24}, "notes": ["At charge 0, the film doesn't go back once the defect is undone, but in r²SCAN stays 1.00 eV over where it began."], "note_on_the_runs": "A run of rough relaxations has up to four, with the time of all and the steps of the longest.", "run_times": ["rough r²SCAN relaxations of a search, in our DFT code, 52 runs (174 to 177 atoms): 77 to 2,512 s each on 4 vCPUs (AMD EPYC, Intel Xeon).", "relaxations with a learned potential, and not DFT (177 atoms): 5 s on one shared H100.", "r²SCAN relaxation and single point, in our DFT code, 4 runs (174 to 177 atoms): 624 to 720 s each on 8 vCPUs (Intel Xeon).", "single points in HSE06, DD-PBE0, HISS, with the search for lower states, in our DFT code, 2 runs (177 atoms): 41 to 45 s each on one H100.", "HSE06 relaxation and single point, in our DFT code, 2 runs (177 atoms): 32 to 43 s each on one H100.", "r²SCAN force constants by finite differences, in our DFT code, 3 runs (174 to 177 atoms): 294 to 1,585 s each on 8 vCPUs (AMD EPYC, Intel Xeon).", "the molecule H₂O in each method, with its modes, in our DFT code (3 atoms): 141 s on 8 vCPUs (AMD EPYC).", "single points in HSE06, DD-PBE0, HISS, with the search for lower states, in our DFT code (174 atoms): 970 s on 16 vCPUs (AMD EPYC).", "HSE06 relaxation and single point, in our DFT code (174 atoms): 1,206 s on 16 vCPUs (Intel Xeon).", "single points in r²SCAN, HSE06, DD-PBE0, HISS, with the search for lower states, in our DFT code (174 atoms): 3,591 s on 32 vCPUs (AMD EPYC).", "single points in HSE06, with the search for lower states, in our DFT code (174 atoms): 40 s on one H100."]}